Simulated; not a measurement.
{"formula": "TlAc2PaS6", "space_group": "R3", "property": "band gap", "method": {"name": "HSE06, without phonons or spin–orbit coupling, but for the values that name the coupling", "program": "dft", "known_error": "In our three tests on gaps that end in an empty f level, HSE06 without spin–orbit coupling lay 0 to 1.1 eV above the measured optical gap."}, "notes": ["HSE06's band edges were sought on its k-mesh, at points where the ground state's bands lie at or near their edges, and where its own levels pointed to a narrower gap. So a place that symmetry doesn't fix is usually taken from those bands, and is only rough.", "The change that spin–orbit coupling makes to the gap is from HSE06 made self-consistent with it.", "Coordinates of k are in the reciprocal axes of the conventional cell.", "The remaining notes are on the crystal's structure and ground state.", "Few compounds of Pa have been made, so a missing competing phase is likelier than usual."], "values": {"band_gap_eV": 2.43, "gap_type": "indirect", "valence_top_at": "near k = (0, 0, 0.33)", "conduction_bottom_at": "zone-boundary point k = (0.5, 0, 0.5)", "least_direct_gap_eV": 2.55, "least_direct_gap_at": "near k = (0, 0, 0.33)", "band_gap_with_spin_orbit_eV": 2.26, "least_direct_gap_with_spin_orbit_eV": 2.3}, "structure": {"cell": {"a": 7.461, "c": 18.967}, "sites": [["Tl", "3a", 0, 0, 0], ["Ac", "3a", 0, 0, 0.2134], ["Ac", "3a", 0, 0, 0.7302], ["Pa", "3a", 0, 0, 0.5214], ["S", "9b", 0.0459, 0.3436, 0.1172], ["S", "9b", 0.0712, 0.6846, 0.2781]], "relaxed_in": "r²SCAN+rVV10", "starting_structure": "a calculated one from the Alexandria database"}, "ground_state": {"method": "r²SCAN+rVV10", "program": "dft", "energy_above_hull_meV_per_atom": 79, "band_gap_eV": 1.54, "band_gap_with_spin_orbit_eV": 1.37, "magnetic_order": "none"}, "run_times": {"this_property": ["HSE06 single point with band energies, 2 runs (10 atoms, bands at 4 k-points): 1.8 min (16 k-points) and 2.2 min (3×3×3 k-mesh) on 16 vCPUs (Intel Xeon).", "HSE06+SOC single point with band energies (10 atoms, 16 k-points, bands at 4 k-points): 6.9 min on 32 vCPUs (Intel Xeon).", "Together these used 4.8 vCPU-hours."]}}